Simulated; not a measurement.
{"material": "amorphous SiO₂/largely crystalline HfO₂ with an oxide layer of 75% Ga and 25% Ti", "family": "dipole layers between amorphous silica and largely crystalline hafnia", "design": {"dopant": "Ga", "codopant": "Ti", "share": 25}, "added_cations_1e14_per_cm2": {"Ga": 5.44, "Ti": 1.81}, "method": "Learned potentials made this structure. NEP89 quenched the two films, and PET-MAD relaxed them, and then, with every mass set to 25 u, melted the middle of the stack at 5000 K, held it at 3200 K for 4.5 ps, cooled it to 1400 K in 9 ps and then to 100 K, and relaxed it. r²SCAN at 500 eV (PAW, Γ point, dipole correction) then relaxed it for up to 12 steps, towards 0.12 eV/Å. Atoms tagged 0 stayed where the potentials put them, and those tagged 2 moved as one body. The undoped stacks' and crystalline oxides' values were calculated beforehand in the DFT code, with the same PAW files. A threshold shift is the vacuum step of a blank, which is the same stack with a layer of HfO₂, less this stack's.", "check_against_measurements": "This method missed its check: for six elements, differences between mean shifts were 0.32 V off, where 0.25 was allowed and predicting no change gives 0.44. That supports a large change's direction, and not its size. The other quantities are unchecked. No measured shift was compared for Ga. Measured with Ti alone, in other stacks: about +0.25 V for 1 nm of its oxide (Maeng et al., Applied Physics Letters 96, 082905, 2010).", "limits": "There is no silicon channel, gate metal or fixed charge, and the layer was put at the interface by hand. The potentials have no explicit long-range electrostatics. PET-MAD's energies favour large dipoles more than r²SCAN's do, so it probably exaggerates differences between layers. The slab's free faces can set its gap. The melt's height is fixed by an assumed volume for each oxide, which the added thickness mostly repeats.", "note": "This is one small glass. Its step scatters from glass to glass by 0.6 to 1.2 V, depending on the layer, so only the mean of many is a prediction. A state's shares are as the DFT code divides it among the atoms, and another division would give other shares.", "zero_of_the_shifts": "The blank only adds HfO₂ to HfO₂, which should shift nothing, yet its vacuum step lies 0.26 ± 0.05 V from that of the stack with no layer, for an unknown cause. So the zero of these shifts is unsure by about that much, and those from the blank were mostly more negative than the measured ones.", "threshold_shift_of_all_cells_V": {"mean": 0.077, "standard_error": 0.066, "cells": 128, "mean_from_the_stack_with_no_layer": 0.342}, "r2SCAN": {"vacuum_step_hafnia_less_silica_eV": -0.833, "slab_gap_eV": 3.539, "highest_filled_state_shares": {"O": 0.95, "Si": 0.0, "Hf": 0.05, "Ti": 0.0, "Ga": 0.0}, "lowest_empty_state_shares": {"O": 0.25, "Si": 0.02, "Hf": 0.06, "Ti": 0.62, "Ga": 0.05}, "threshold_shift_V": -0.759, "largest_force_left_eV_per_angstrom": 0.086, "dopants": {"Ga": {"effective_coordination_number": 3.86, "oxygen_bond_angstrom": 1.835, "share_of_its_oxygens_on_Si": 0.57, "share_of_its_oxygens_on_Hf": 0.48}, "Ti": {"effective_coordination_number": 3.91, "oxygen_bond_angstrom": 1.859, "share_of_its_oxygens_on_Si": 0.0, "share_of_its_oxygens_on_Hf": 0.9}}, "Si_O_Si_bridges": 41, "oxygens_on_one_Si": 13, "O_O_bonds": 0}, "structure_from_the_learned_potentials": {"cell_angstrom": [10.5, 10.5, 28.0], "elements": "O O O Si O Si O Si O O O Si Si O Si O Si O O Si O O O Si Si O O O Si Si O Si O Si O Si O Si O Si O O Si O Si O O O O Si O O O O O O O O O O Si O Si O Si O O O O O Si O O O O O Hf O Hf Hf Hf Hf O O O O Hf O O Hf O O Hf O O Hf O O Hf O O O Hf O O O O Hf O Hf Hf O O O Hf O Hf O Hf O Hf O O Hf O O O O O O O O O O Hf Hf O Hf O Hf O O Hf O Ti Ga O O O Ga Ga O O Ga O O O Ti O O Ga Ga O O O", "tags": "000101100101110000010110110111000110101010011011010010101100001101010001111121112211212122222212221121112121221222111212111222212112112122122112111111111111111111111", "positions_angstrom": [[5.747, 2.725, 7.368], [1.735, 3.892, 5.399], [0.318, 4.396, 7.546], [6.243, 3.089, 8.846], [6.294, 5.914, 7.228], [5.046, 3.637, 12.514], [1.95, 4.362, 9.623], [0.259, 4.372, 5.918], [9.318, 0.576, 5.138], [8.55, 5.537, 11.957], [5.131, 6.697, 5.132], [0.437, 0.175, 10.779], [0.626, 5.047, 9.003], [8.426, 3.024, 11.563], [8.843, 1.992, 5.798], [10.344, 5.91, 5.515], [7.461, 5.685, 8.33], [9.013, 8.357, 5.777], [1.593, 8.544, 7.502], [4.816, 7.637, 11.143], [6.5, 4.325, 5.177], [5.22, 8.735, 9.968], [9.108, 8.215, 19.288], [5.953, 2.95, 5.779], [1.361, 8.183, 9.063], [0.171, 2.572, 17.129], [3.918, 0.04, 8.364], [9.839, 4.642, 9.9], [5.503, 0.902, 13.691], [4.123, 8.923, 8.754], [9.634, 3.344, 5.308], [9.035, 6.769, 5.979], [1.346, 0.962, 8.17], [9.496, 4.267, 11.437], [8.497, 8.956, 13.519], [6.416, 5.857, 5.599], [0.574, 9.22, 10.03], [2.049, 9.017, 6.019], [6.786, 1.867, 9.823], [10.226, 0.905, 8.201], [7.189, 6.294, 9.792], [4.352, 7.884, 7.471], [3.193, 3.701, 6.127], [0.788, 6.677, 9.094], [7.089, 5.879, 11.354], [0.735, 9.336, 5.162], [2.869, 8.337, 9.615], [4.024, 8.028, 12.474], [9.304, 1.963, 7.367], [8.943, 10.448, 13.104], [8.743, 6.346, 7.552], [9.842, 10.011, 7.474], [0.377, 3.916, 12.155], [4.4, 3.028, 5.214], [4.338, 6.265, 10.503], [3.531, 5.275, 6.608], [4.964, 3.686, 9.548], [3.54, 3.579, 11.822], [7.236, 1.981, 5.463], [2.794, 10.474, 6.126], [9.833, 9.723, 5.874], [7.792, 6.409, 5.024], [7.352, 1.871, 11.325], [7.847, 0.507, 11.988], [3.943, 6.858, 6.234], [9.863, 0.953, 9.788], [7.516, 4.09, 8.647], [1.724, 1.137, 10.992], [2.828, 7.73, 5.421], [3.059, 2.506, 7.249], [2.815, 0.906, 7.479], [6.405, 7.312, 11.872], [4.216, 2.063, 17.508], [1.449, 0.678, 15.874], [9.916, 3.818, 15.187], [3.938, 1.249, 14.001], [0.544, 5.762, 22.546], [0.618, 5.375, 17.247], [9.257, 4.222, 17.215], [0.599, 1.868, 18.918], [2.295, 8.426, 21.441], [7.543, 5.763, 22.546], [2.43, 2.994, 19.315], [4.362, 7.047, 16.489], [7.545, 7.015, 20.962], [5.92, 3.134, 19.368], [9.294, 8.426, 21.444], [1.39, 1.851, 13.6], [7.542, 4.291, 21.158], [5.791, 3.175, 21.448], [0.543, 9.541, 21.158], [9.292, 4.615, 22.973], [7.545, 0.51, 22.552], [7.542, 1.764, 20.97], [5.971, 0.472, 19.13], [0.544, 0.509, 22.552], [5.798, 9.863, 22.973], [2.294, 4.613, 22.975], [2.51, 5.571, 16.441], [2.294, 3.498, 15.604], [7.546, 9.544, 21.154], [5.784, 8.159, 19.396], [4.287, 4.006, 18.63], [2.705, 6.143, 14.534], [5.788, 1.807, 22.924], [5.972, 7.175, 14.545], [2.292, 7.055, 22.913], [0.451, 7.058, 18.528], [5.793, 7.058, 22.915], [4.042, 5.762, 22.544], [3.885, 7.625, 14.462], [4.04, 4.289, 21.156], [9.292, 9.861, 22.976], [9.295, 1.805, 22.924], [1.947, 9.535, 17.028], [9.111, 5.804, 18.574], [4.193, 2.798, 15.613], [2.291, 1.803, 22.926], [7.394, 6.832, 18.928], [5.791, 4.617, 22.97], [4.083, 0.673, 18.969], [7.884, 2.582, 17.046], [0.047, 8.791, 17.342], [2.291, 3.172, 21.45], [0.543, 7.014, 20.96], [4.044, 7.015, 20.96], [2.296, 9.86, 22.971], [7.202, 7.59, 17.074], [9.296, 7.056, 22.918], [7.751, 10.48, 17.132], [2.173, 8.108, 19.357], [0.543, 1.762, 20.968], [4.44, 4.472, 16.621], [1.99, 7.465, 17.01], [9.292, 3.174, 21.449], [4.042, 7.473, 18.573], [4.04, 1.764, 20.968], [5.796, 8.426, 21.441], [5.729, 5.761, 18.407], [4.046, 0.51, 22.551], [4.048, 9.542, 21.157], [9.274, 3.116, 19.264], [7.583, 1.621, 18.839], [0.544, 4.289, 21.158], [6.268, 6.285, 16.322], [7.852, 1.224, 15.797], [4.951, 3.864, 14.066], [5.884, 2.067, 12.365], [3.062, 5.626, 18.527], [6.831, 8.353, 13.467], [9.059, 9.591, 18.027], [1.888, 0.37, 18.603], [6.158, 1.533, 15.03], [1.725, 2.696, 11.98], [10.338, 10.386, 12.274], [6.092, 4.657, 11.81], [5.777, 9.884, 13.412], [0.644, 2.602, 15.311], [9.422, 0.597, 19.027], [2.747, 9.227, 14.9], [2.265, 0.367, 14.247], [3.617, 4.669, 10.155], [3.87, 9.494, 17.81], [7.582, 5.091, 16.321], [9.026, 0.946, 14.398]]}, "structure_after_r2SCAN": {"cell_angstrom": [10.5, 10.5, 28.0], "elements": "O O O Si O Si O Si O O O Si Si O Si O Si O O Si O O O Si Si O O O Si Si O Si O Si O Si O Si O Si O O Si O Si O O O O Si O O O O O O O O O O Si O Si O Si O O O O O Si O O O O O Hf O Hf Hf Hf Hf O O O O Hf O O Hf O O Hf O O Hf O O Hf O O O Hf O O O O Hf O Hf Hf O O O Hf O Hf O Hf O Hf O O Hf O O O O O O O O O O Hf Hf O Hf O Hf O O Hf O Ti Ga O O O Ga Ga O O Ga O O O Ti O O Ga Ga O O O", "tags": "000101100101110000010110110111000110101010011011010010101100001101010001111121112211212122222212221121112121221222111212111222212112112122122112111111111111111111111", "positions_angstrom": [[5.747, 2.725, 7.368], [1.735, 3.892, 5.399], [0.318, 4.396, 7.546], [6.194, 3.162, 8.843], [6.294, 5.914, 7.228], [5.081, 3.79, 12.497], [1.95, 4.439, 9.627], [0.259, 4.372, 5.918], [9.318, 0.576, 5.138], [8.582, 5.639, 11.933], [5.131, 6.697, 5.132], [0.46, 0.257, 10.779], [0.616, 5.092, 8.993], [8.444, 3.105, 11.544], [8.843, 1.992, 5.798], [10.344, 5.91, 5.515], [7.461, 5.685, 8.33], [9.013, 8.357, 5.777], [1.593, 8.544, 7.502], [4.864, 7.756, 11.16], [6.5, 4.325, 5.177], [5.259, 8.766, 9.915], [9.201, 8.622, 19.24], [5.953, 2.95, 5.779], [1.365, 8.221, 9.076], [0.293, 2.984, 17.093], [3.918, 0.04, 8.364], [9.814, 4.696, 9.863], [5.537, 1.123, 13.777], [4.133, 8.931, 8.742], [9.634, 3.344, 5.308], [9.035, 6.769, 5.979], [1.346, 0.962, 8.17], [9.499, 4.358, 11.414], [8.537, 9.084, 13.469], [6.416, 5.857, 5.599], [0.614, 9.288, 10.045], [2.049, 9.017, 6.019], [6.674, 1.969, 9.872], [10.226, 0.905, 8.201], [7.191, 6.353, 9.76], [4.352, 7.884, 7.471], [3.193, 3.701, 6.127], [0.766, 6.724, 9.088], [7.122, 5.984, 11.333], [0.735, 9.336, 5.162], [2.88, 8.355, 9.606], [4.134, 8.323, 12.455], [9.304, 1.963, 7.367], [8.94, 10.591, 13.066], [8.743, 6.346, 7.552], [9.842, 10.011, 7.474], [0.398, 4.044, 12.107], [4.4, 3.028, 5.214], [4.3, 6.367, 10.648], [3.531, 5.275, 6.608], [4.929, 3.899, 9.412], [3.587, 3.665, 11.788], [7.236, 1.981, 5.463], [2.794, 10.474, 6.126], [9.833, 9.723, 5.874], [7.792, 6.409, 5.024], [7.334, 1.982, 11.335], [7.835, 0.592, 11.929], [3.943, 6.858, 6.234], [9.865, 0.987, 9.777], [7.516, 4.09, 8.647], [1.733, 1.244, 10.967], [2.828, 7.73, 5.421], [3.059, 2.506, 7.249], [2.815, 0.906, 7.479], [6.452, 7.419, 11.853], [4.298, 2.431, 17.515], [1.509, 1.033, 15.911], [10.011, 4.152, 15.119], [3.983, 1.524, 14.028], [0.649, 6.203, 22.484], [0.699, 5.748, 17.204], [9.36, 4.602, 17.18], [0.726, 2.261, 18.869], [2.4, 8.867, 21.38], [7.648, 6.204, 22.484], [2.499, 3.437, 19.265], [4.418, 7.411, 16.457], [7.649, 7.456, 20.901], [6.041, 3.556, 19.304], [9.398, 8.867, 21.382], [1.424, 2.099, 13.588], [7.646, 4.732, 21.096], [5.895, 3.616, 21.386], [0.647, 9.982, 21.097], [9.396, 5.056, 22.912], [7.649, 0.951, 22.49], [7.646, 2.205, 20.909], [6.093, 0.876, 19.134], [0.648, 0.95, 22.491], [5.902, 10.304, 22.912], [2.398, 5.054, 22.914], [2.586, 5.939, 16.41], [2.405, 3.864, 15.566], [7.651, 9.984, 21.093], [5.892, 8.58, 19.331], [4.371, 4.384, 18.605], [2.775, 6.497, 14.502], [5.893, 2.248, 22.863], [6.0, 7.358, 14.499], [2.396, 7.496, 22.852], [0.536, 7.442, 18.481], [5.898, 7.499, 22.854], [4.147, 6.203, 22.482], [3.958, 7.967, 14.457], [4.144, 4.73, 21.094], [9.396, 10.302, 22.915], [9.399, 2.246, 22.863], [2.045, 9.889, 17.056], [9.193, 6.214, 18.508], [4.286, 3.139, 15.621], [2.395, 2.244, 22.865], [7.482, 7.254, 18.864], [5.895, 5.058, 22.908], [4.211, 1.011, 18.956], [8.014, 2.928, 16.974], [0.133, 9.174, 17.299], [2.396, 3.613, 21.389], [0.648, 7.455, 20.899], [4.148, 7.456, 20.899], [2.4, 10.301, 22.91], [7.259, 7.926, 16.983], [9.4, 7.497, 22.856], [7.818, 10.838, 17.129], [2.264, 8.545, 19.274], [0.648, 2.203, 20.907], [4.554, 4.833, 16.583], [2.053, 7.823, 16.974], [9.396, 3.615, 21.388], [4.154, 7.853, 18.533], [4.145, 2.204, 20.907], [5.901, 8.867, 21.38], [5.81, 6.168, 18.38], [4.15, 0.951, 22.49], [4.152, 9.983, 21.096], [9.37, 3.538, 19.196], [7.688, 2.026, 18.793], [0.648, 4.73, 21.097], [6.324, 6.582, 16.304], [7.914, 1.542, 15.765], [5.008, 4.144, 14.02], [5.93, 2.223, 12.416], [3.156, 6.014, 18.486], [6.862, 8.529, 13.444], [9.166, 9.995, 17.985], [2.012, 0.766, 18.602], [6.184, 1.835, 15.077], [1.741, 2.82, 11.922], [10.351, 10.53, 12.268], [6.14, 4.735, 11.721], [5.834, 10.094, 13.571], [0.766, 2.979, 15.29], [9.538, 1.009, 18.963], [2.81, 9.549, 14.928], [2.308, 0.672, 14.296], [3.608, 4.794, 10.177], [3.995, 9.862, 17.776], [7.661, 5.419, 16.297], [8.966, 1.124, 14.317]]}, "run_times": ["melt and quench of 2 cells with the learned potential PET-MAD, 64 runs (165 atoms): 2,139 to 5,651 s each on 4 vCPUs (AMD EPYC, Intel Xeon).", "r²SCAN relaxation, 128 runs (165 atoms): 107 to 778 s each on 16 vCPUs (AMD EPYC, Intel Xeon).", "HSE06 single point, 4 runs (165 atoms): 545 to 797 s each on 16 vCPUs (AMD EPYC)."]}